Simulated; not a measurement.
{"formula": "Au8Zn5Ga", "space_group": "I-4", "property": "electric field gradients and quadrupole couplings", "method": {"name": "r²SCAN", "program": "dft", "known_error": "These runs use's own PAW data, which differ from the ground state's."}, "notes": ["The gradients are for atoms at rest. Vzz is the tensor's principal value of largest size. A coupling is the size of eQVzz/h, for the isotope's tabulated quadrupole moment Q (Stone, IAEA, INDC(NDS)-0833, 2021). A site's number counts its element's sites in the structure's order.", "Spin–orbit coupling is left out, which can move the gradients at and beside Au. In our tests it moved some heavy elements' by next to nothing, and Bi's in Bi₂Se₃ by over half."], "caution": "Some of these results are doubtful; see the notes after them.", "structure": {"cell": {"a": 7.611, "c": 8.258}, "sites": [["Au", "8g", 0.0716, 0.3288, 0.934], ["Au", "8g", 0.096, 0.1698, 0.2676], ["Zn", "2a", 0, 0, 0], ["Zn", "8g", 0.12, 0.2236, 0.5908], ["Ga", "2c", 0, 0.5, 0.25]], "relaxed_in": "r²SCAN", "starting_structure": "a calculated one from the Alexandria database"}, "values": {"sites": {"Au1": {"Vzz_1e21_V_per_m2": 7.72, "asymmetry": 0.31, "Vzz_axis": "at 86° to its shortest bond (to Zn)", "isotope": "197Au", "quadrupole_coupling_size_MHz": 102, "highest_NQR_line_MHz": 51.8}, "Au2": {"Vzz_1e21_V_per_m2": -5.51, "asymmetry": 0.42, "Vzz_axis": "at 56° to its shortest bond (to Ga)", "isotope": "197Au", "quadrupole_coupling_size_MHz": 72.8, "highest_NQR_line_MHz": 37.5}, "Zn1": {"Vzz_1e21_V_per_m2": 0.45, "asymmetry": 0.0, "isotope": "67Zn", "quadrupole_coupling_size_MHz": 1.34, "highest_NQR_line_MHz": 0.401}, "Zn2": {"Vzz_1e21_V_per_m2": 1.62, "asymmetry": 0.98, "isotope": "67Zn", "quadrupole_coupling_size_MHz": 4.79, "highest_NQR_line_MHz": 1.27}, "Ga": {"Vzz_1e21_V_per_m2": 8.04, "asymmetry": 0.0, "isotope": "69Ga", "quadrupole_coupling_size_MHz": 33.2, "highest_NQR_line_MHz": 16.6}}}, "ground_state": {"method": "r²SCAN", "program": "dft", "energy_above_hull_meV_per_atom": 87, "magnetic_order": "none"}, "notes_on_the_results": {"notes": ["By Löwdin's projections in the DFT code, Au1's d orbitals hold 9.79 electrons, and dxy + dx²−y² − (dxz + dyz)/2 − dz² is −0.01, with z along the axis of Vzz; Au2's d orbitals hold 9.76 electrons, and dxy + dx²−y² − (dxz + dyz)/2 − dz² is 0.00, with z along the axis of Vzz. These counts move charge from anions to cations, so they compare only between sites with like neighbours, and to about 0.03 electron. A positive imbalance makes Vzz more positive, but uneven p orbitals, which aren't counted, often outweigh it.", "The gradient at Au1 and Au2 is less sure than the known error says. Those of linear gold(I) were 11 to 38% too small, and those of square-planar gold(III) up to 1.9 mm/s off, most of all where the measured one is near zero.", "At Zn1, Zn2 and Ga, a coarser mesh of k-points may change the gradient by up to a quarter, or by 0.04 × 10²¹ V/m² where it is small.", "Where the asymmetry is near 1, Vzz's sign and axis say little."]}, "run_times": {"this_property": ["r²SCAN single point with electric field gradients (14 atoms, 864 k-points): 2.0 min on 4 vCPUs (Intel Xeon).", "r²SCAN single point with electric field gradients on a coarser k-mesh as a check (14 atoms, 384 k-points): 1.8 min on 4 vCPUs (Intel Xeon).", "r²SCAN single point (14 atoms, 384 k-points): 44 s on 16 vCPUs (Intel Xeon).", "Together these used 27 vCPU-minutes."]}}